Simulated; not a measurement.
{"formula": "Mg8InAl2", "space_group": "Imm2", "property": "Bader charges", "method": {"name": "r²SCAN, with Bader's analysis of the density", "program": "our DFT code", "known_error": "In our tests on over 100 crystals, our DFT code's and VASP's mean charges of an element differed by 0.01 e in the median, and by about 0.3 e at most, in perchlorates, where our DFT code's match a calculation with all the electrons."}, "notes": ["Sites are numbered by element in the order of the structure's list, and are given only where an element's atoms differ by 0.05 e or more.", "A Bader charge is not an oxidation state: in a salt it's usually smaller, and in an alloy it also counts how the atoms share the space.", "Our own script averages the atoms' charges, and gives any maximum of the density on a bond between two like atoms of a non-metal or metalloid to those atoms.", "Electrons between the atoms, as in an electride, count as an atom's unless the density has a maximum there."], "values": {"mean_charges_e": {"Mg": 1.3, "In": -3.22, "Al": -3.59}, "charges_of_unlike_sites_e": {"Mg1": 1.31, "Mg2": 1.36, "Mg3": 1.4, "Mg4": 1.25, "Mg5": 1.22}, "mean_basin_volumes_Å3": {"Mg": 9.4, "In": 54.6, "Al": 54.5}}, "structure": {"cell": {"a": 4.764, "b": 14.191, "c": 7.07}, "sites": [["Mg", "2a", 0, 0, 0], ["Mg", "2b", 0, 0.5, 0.2003], ["Mg", "4d", 0, 0.1628, 0.6854], ["Mg", "4d", 0, 0.2022, 0.1457], ["Mg", "4d", 0, 0.3749, 0.8527], ["In", "2a", 0, 0, 0.4194], ["Al", "4d", 0, 0.3406, 0.4424]], "relaxed_in": "r²SCAN", "starting_structure": "a calculated one from the Alexandria database"}, "ground_state": {"method": "r²SCAN", "program": "our DFT code", "energy_above_hull_meV_per_atom": 52, "magnetic_order": "none"}, "run_times": {"this_property": ["Our DFT code, r²SCAN single point with Bader charges (11 atoms, 432 k-points): 19 s on 16 vCPUs (Intel Xeon)."]}}